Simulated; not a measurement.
{"formula": "AgPtPS2", "space_group": "Cmc2_1", "property": "Bader charges", "method": {"name": "r²SCAN, with Bader's analysis of the density", "program": "our DFT code", "known_error": "In our tests on over 100 crystals, our DFT code's and VASP's mean charges of an element differed by 0.01 e in the median, and by about 0.3 e at most, in perchlorates, where our DFT code's match a calculation with all the electrons."}, "notes": ["Sites are numbered by element in the order of the structure's list, and are given only where an element's atoms differ by 0.05 e or more.", "A Bader charge is not an oxidation state: in a salt it's usually smaller, and in an alloy it also counts how the atoms share the space.", "Our own script averages the atoms' charges, and gives any maximum of the density on a bond between two like atoms of a non-metal or metalloid to those atoms.", "The values leave out spin–orbit coupling.", "The remaining notes are on the crystal's structure and ground state.", "r²SCAN puts Cu's and Ag's filled d levels too high, so such a compound's gap is typically 0.6 to 1.1 eV too narrow, and can close."], "structure": {"cell": {"a": 3.687, "b": 17.321, "c": 5.755}, "sites": [["Ag", "4a", 0, 0.0349, 0], ["Pt", "4a", 0, 0.311, 0.0117], ["P", "4a", 0, 0.2682, 0.4057], ["S", "4a", 0, 0.1011, 0.6066], ["S", "4a", 0, 0.3645, 0.6268]], "relaxed_in": "r²SCAN", "starting_structure": "a calculated one, made by putting other elements into a structure from the Materials Project or the Crystallography Open Database and relaxing it with the learned potential PET-OMat"}, "values": {"mean_charges_e": {"Ag": 0.44, "Pt": 0.17, "P": 0.56, "S": -0.58}, "charges_of_unlike_sites_e": {"S1": -0.55, "S2": -0.61}, "mean_basin_volumes_Å3": {"Ag": 20.3, "Pt": 17.1, "P": 13.8, "S": 20.3}}, "ground_state": {"method": "r²SCAN", "program": "our DFT code", "energy_above_hull_meV_per_atom": 10, "magnetic_order": "none"}, "run_times": {"this_property": ["Our DFT code, r²SCAN single point with Bader charges (10 atoms, 240 k-points): 57 s on 4 vCPUs (Intel Xeon)."]}}